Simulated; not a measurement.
{"formula": "La3Rh2Cu2Ge4", "space_group": "Immm", "property": "plasma frequency and Fermi velocity", "method": {"name": "r²SCAN", "program": "The DFT code and BoltzTraP2 26.3.1", "known_error": "In our tests on 28 metals, its plasma frequencies missed the measured ones by 13% in the median and were mostly too high, most of all in the magnets Fe and FeSn, at 1.7 and 2.6 times the measured."}, "notes": ["BoltzTraP2 interpolated the bands from 410 irreducible k-points. The sums over the Fermi surface are at 300 K, without spin–orbit coupling. The plasma frequency is Drude's, unscreened. All electrons are taken to have one mean free path λ, which isn't calculated. Correlations that make electrons heavier are left out."], "structure": {"cell": {"a": 4.258, "b": 4.227, "c": 24.803}, "sites": [["La", "2a", 0, 0, 0], ["La", "4j", 0.5, 0, 0.3512], ["Rh", "4i", 0, 0, 0.2493], ["Cu", "4j", 0.5, 0, 0.097], ["Ge", "4i", 0, 0, 0.4485], ["Ge", "4j", 0.5, 0, 0.1965]], "relaxed_in": "r²SCAN", "starting_structure": "a calculated one from the Open Quantum Materials Database"}, "values": {"plasma_frequency_eV": 3.21, "rms_fermi_velocity_1e5_m_per_s": 3.88, "resistivity_times_mean_free_path_1e-16_ohm_m2": 19.5, "lowest_plasma_frequency_eV": 3.07, "highest_plasma_frequency_eV": 3.3, "resistivity_times_mean_free_path_along_best_axis_1e-16_ohm_m2": 17.9, "resistivity_times_mean_free_path_along_worst_axis_1e-16_ohm_m2": 21.6}, "ground_state": {"method": "r²SCAN", "program": "dft", "energy_above_hull_meV_per_atom": 2, "magnetic_order": "none"}, "notes_on_the_results": {"notes": ["The plasma frequency is 3.30 eV along c, 3.25 along b and 3.07 along a, with a root mean square of 3.21. On their own k-mesh, these sums have 0.53 states per eV and atom at the Fermi level.", "The resistivity times λ is 17.9 × 10⁻¹⁶ Ω m² along b, 19.2 along a and 21.6 along c, with a harmonic mean of 19.5."]}, "run_times": {"this_property": ["r²SCAN single point with band energies, 5 runs (11 atoms, 200 k-points): from 12 s (bands at 75 k-points) to 30 s (bands at 320 k-points) on 16 vCPUs (AMD EPYC), summing to 1.8 min.", "BoltzTraP2, band interpolation and Boltzmann transport, 3 runs (11 atoms): from 3 s (6 bands, 174 irreducible k-points) to 4 s (6 bands, 410 irreducible k-points) on 4 vCPUs (Intel Xeon), summing to 11 s.", "Together these used 29 vCPU-minutes."]}}